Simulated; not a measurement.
{"formula": "Rb4Mo5O15(SeO3)2·2H2O", "space_group": "C2", "property": "electric field gradients and quadrupole couplings", "method": {"name": "r²SCAN", "program": "dft", "known_error": "In our tests on 74 crystals, 83 quadrupole couplings of various elements lay typically 10% from the measured ones, and within 25% four times in five, though small ones can be far off."}, "notes": ["The gradients are for atoms at rest. Vzz is the tensor's principal value of largest size. A coupling is the size of eQVzz/h, for the isotope's tabulated quadrupole moment Q (Stone, IAEA, INDC(NDS)-0833, 2021). A site's number counts its element's sites in the structure's order.", "Our tests had no ²H. Where water or a CH₃, NH₃ or NH₄ group turns, a measured coupling is an average, and can be far smaller.", "The remaining notes are on the crystal's structure and ground state.", "In a wide-gap oxide of Ti, V, Nb, Ta, Mo or W, the gap in r²SCAN is typically 0 to 15% below the measured edge of absorption, by our tests."], "caution": "Some of these results are doubtful; see the notes after them.", "structure": {"cell": {"a": 19.811, "b": 10.281, "c": 12.183, "beta": 108.85}, "sites": [["Rb", "4c", 0.0123, 0, 0.2465], ["Rb", "4c", 0.1734, 0.8053, 0.7696], ["Rb", "4c", 0.1805, 0.2109, 0.9186], ["Rb", "4c", 0.1881, 0.761, 0.4149], ["Mo", "2a", 0, 0.3381, 0], ["Mo", "2b", 0, 0.6374, 0.5], ["Mo", "4c", 0.0986, 0.8454, 0.0408], ["Mo", "4c", 0.0991, 0.127, 0.5609], ["Mo", "4c", 0.1444, 0.4432, 0.629], ["Mo", "4c", 0.1464, 0.5338, 0.1071], ["H", "4c", 0.1903, 0.2035, 0.2253], ["H", "4c", 0.1638, 0.2747, 0.3754], ["H", "4c", 0.193, 0.0675, 0.1739], ["H", "4c", 0.1975, 0.395, 0.3369], ["Se", "4c", 0.0074, 0.6193, 0.83], ["Se", "4c", 0.0196, 0.3575, 0.3377], ["O", "2a", 0, 0.894, 0], ["O", "2b", 0, 0.0853, 0.5], ["O", "4c", 0.0339, 0.2355, 0.9197], ["O", "4c", 0.0419, 0.7406, 0.4315], ["O", "4c", 0.0552, 0.311, 0.6296], ["O", "4c", 0.056, 0.5109, 0.9321], ["O", "4c", 0.0568, 0.7542, 0.8582], ["O", "4c", 0.0594, 0.4659, 0.446], ["O", "4c", 0.0596, 0.6658, 0.1158], ["O", "4c", 0.0711, 0.2254, 0.3797], ["O", "4c", 0.0765, 0.5801, 0.633], ["O", "4c", 0.081, 0.4002, 0.1216], ["O", "4c", 0.1167, 0.064, 0.6991], ["O", "4c", 0.1297, 0.9056, 0.1805], ["O", "4c", 0.1303, 0.9549, 0.9637], ["O", "4c", 0.1363, 0.0136, 0.4954], ["O", "4c", 0.1635, 0.7028, 0.0531], ["O", "4c", 0.1651, 0.268, 0.588], ["O", "4c", 0.1862, 0.4382, 0.7752], ["O", "4c", 0.1969, 0.159, 0.1587], ["O", "4c", 0.1902, 0.5487, 0.254], ["O", "4c", 0.2017, 0.5269, 0.5757], ["O", "4c", 0.2048, 0.4467, 0.0581], ["O", "4c", 0.2061, 0.3038, 0.3581]], "relaxed_in": "r²SCAN", "starting_structure": "a measured one from the Crystallography Open Database"}, "values": {"sites": {"Rb1": {"Vzz_1e21_V_per_m2": -3.48, "asymmetry": 0.96, "Vzz_axis": "towards a neighbouring O", "isotope": "87Rb", "quadrupole_coupling_size_MHz": 11.2, "highest_NQR_line_MHz": 6.43}, "Rb2": {"Vzz_1e21_V_per_m2": 4.02, "asymmetry": 0.88, "Vzz_axis": "at 75° to its shortest bond (to O)", "isotope": "87Rb", "quadrupole_coupling_size_MHz": 13.0, "highest_NQR_line_MHz": 7.28}, "Rb3": {"Vzz_1e21_V_per_m2": 2.99, "asymmetry": 0.86, "Vzz_axis": "at 74° to its shortest bond (to O)", "isotope": "87Rb", "quadrupole_coupling_size_MHz": 9.66, "highest_NQR_line_MHz": 5.4}, "Rb4": {"Vzz_1e21_V_per_m2": 1.59, "asymmetry": 0.21, "Vzz_axis": "at 77° to its shortest bond (to O)", "isotope": "87Rb", "quadrupole_coupling_size_MHz": 5.13, "highest_NQR_line_MHz": 2.58}, "Mo1": {"Vzz_1e21_V_per_m2": -8.56, "asymmetry": 0.94, "isotope": "95Mo", "quadrupole_coupling_size_MHz": 4.55, "highest_NQR_line_MHz": 1.22}, "Mo2": {"Vzz_1e21_V_per_m2": 7.49, "asymmetry": 0.79, "isotope": "95Mo", "quadrupole_coupling_size_MHz": 3.99, "highest_NQR_line_MHz": 1.09}, "Mo3": {"Vzz_1e21_V_per_m2": 7.91, "asymmetry": 0.28, "isotope": "95Mo", "quadrupole_coupling_size_MHz": 4.21, "highest_NQR_line_MHz": 1.24}, "Mo4": {"Vzz_1e21_V_per_m2": 8.34, "asymmetry": 0.75, "isotope": "95Mo", "quadrupole_coupling_size_MHz": 4.44, "highest_NQR_line_MHz": 1.22}, "Mo5": {"Vzz_1e21_V_per_m2": 6.41, "asymmetry": 0.36, "isotope": "95Mo", "quadrupole_coupling_size_MHz": 3.41, "highest_NQR_line_MHz": 0.999}, "Mo6": {"Vzz_1e21_V_per_m2": 7.16, "asymmetry": 0.29, "isotope": "95Mo", "quadrupole_coupling_size_MHz": 3.81, "highest_NQR_line_MHz": 1.12}, "H1": {"Vzz_1e21_V_per_m2": 3.66, "asymmetry": 0.14, "isotope": "2H", "quadrupole_coupling_size_MHz": 0.253, "highest_NQR_line_MHz": 0.198}, "H2": {"Vzz_1e21_V_per_m2": 3.7, "asymmetry": 0.13, "isotope": "2H", "quadrupole_coupling_size_MHz": 0.255, "highest_NQR_line_MHz": 0.2}, "H3": {"Vzz_1e21_V_per_m2": 4.17, "asymmetry": 0.12, "isotope": "2H", "quadrupole_coupling_size_MHz": 0.288, "highest_NQR_line_MHz": 0.225}, "H4": {"Vzz_1e21_V_per_m2": 3.78, "asymmetry": 0.12, "isotope": "2H", "quadrupole_coupling_size_MHz": 0.261, "highest_NQR_line_MHz": 0.204}, "Se1": {"Vzz_1e21_V_per_m2": -37.4, "asymmetry": 0.11}, "Se2": {"Vzz_1e21_V_per_m2": -37.1, "asymmetry": 0.07}, "O1": {"Vzz_1e21_V_per_m2": 6.17, "asymmetry": 0.36, "isotope": "17O", "quadrupole_coupling_size_MHz": 3.82, "highest_NQR_line_MHz": 1.12}, "O2": {"Vzz_1e21_V_per_m2": 6.46, "asymmetry": 0.26, "isotope": "17O", "quadrupole_coupling_size_MHz": 4.0, "highest_NQR_line_MHz": 1.18}, "O3": {"Vzz_1e21_V_per_m2": 2.82, "asymmetry": 0.45, "isotope": "17O", "quadrupole_coupling_size_MHz": 1.75, "highest_NQR_line_MHz": 0.505}, "O4": {"Vzz_1e21_V_per_m2": 3.33, "asymmetry": 0.25, "isotope": "17O", "quadrupole_coupling_size_MHz": 2.06, "highest_NQR_line_MHz": 0.611}, "O5": {"Vzz_1e21_V_per_m2": 13.7, "asymmetry": 0.38, "isotope": "17O", "quadrupole_coupling_size_MHz": 8.45, "highest_NQR_line_MHz": 2.47}, "O6": {"Vzz_1e21_V_per_m2": 13.8, "asymmetry": 0.34, "isotope": "17O", "quadrupole_coupling_size_MHz": 8.51, "highest_NQR_line_MHz": 2.5}, "O7": {"Vzz_1e21_V_per_m2": 13.9, "asymmetry": 0.22, "isotope": "17O", "quadrupole_coupling_size_MHz": 8.58, "highest_NQR_line_MHz": 2.55}, "O8": {"Vzz_1e21_V_per_m2": 13.6, "asymmetry": 0.38, "isotope": "17O", "quadrupole_coupling_size_MHz": 8.45, "highest_NQR_line_MHz": 2.47}, "O9": {"Vzz_1e21_V_per_m2": 13.8, "asymmetry": 0.36, "isotope": "17O", "quadrupole_coupling_size_MHz": 8.52, "highest_NQR_line_MHz": 2.5}, "O10": {"Vzz_1e21_V_per_m2": 13.9, "asymmetry": 0.16, "isotope": "17O", "quadrupole_coupling_size_MHz": 8.57, "highest_NQR_line_MHz": 2.56}, "O11": {"Vzz_1e21_V_per_m2": 4.72, "asymmetry": 0.55, "isotope": "17O", "quadrupole_coupling_size_MHz": 2.92, "highest_NQR_line_MHz": 0.832}, "O12": {"Vzz_1e21_V_per_m2": 4.84, "asymmetry": 0.42, "isotope": "17O", "quadrupole_coupling_size_MHz": 2.99, "highest_NQR_line_MHz": 0.869}, "O13": {"Vzz_1e21_V_per_m2": 2.92, "asymmetry": 0.42, "isotope": "17O", "quadrupole_coupling_size_MHz": 1.8, "highest_NQR_line_MHz": 0.524}, "O14": {"Vzz_1e21_V_per_m2": 3.14, "asymmetry": 0.09, "isotope": "17O", "quadrupole_coupling_size_MHz": 1.94, "highest_NQR_line_MHz": 0.581}, "O15": {"Vzz_1e21_V_per_m2": 3.2, "asymmetry": 0.17, "isotope": "17O", "quadrupole_coupling_size_MHz": 1.98, "highest_NQR_line_MHz": 0.591}, "O16": {"Vzz_1e21_V_per_m2": 2.61, "asymmetry": 0.24, "isotope": "17O", "quadrupole_coupling_size_MHz": 1.62, "highest_NQR_line_MHz": 0.48}, "O17": {"Vzz_1e21_V_per_m2": 4.49, "asymmetry": 0.96, "isotope": "17O", "quadrupole_coupling_size_MHz": 2.78, "highest_NQR_line_MHz": 0.741}, "O18": {"Vzz_1e21_V_per_m2": 4.84, "asymmetry": 0.87, "isotope": "17O", "quadrupole_coupling_size_MHz": 3.0, "highest_NQR_line_MHz": 0.81}, "O19": {"Vzz_1e21_V_per_m2": 4.25, "asymmetry": 0.14, "isotope": "17O", "quadrupole_coupling_size_MHz": 2.63, "highest_NQR_line_MHz": 0.787}, "O20": {"Vzz_1e21_V_per_m2": -14.8, "asymmetry": 0.79, "isotope": "17O", "quadrupole_coupling_size_MHz": 9.15, "highest_NQR_line_MHz": 2.51}, "O21": {"Vzz_1e21_V_per_m2": 3.19, "asymmetry": 0.4, "isotope": "17O", "quadrupole_coupling_size_MHz": 1.98, "highest_NQR_line_MHz": 0.575}, "O22": {"Vzz_1e21_V_per_m2": 4.8, "asymmetry": 0.17, "isotope": "17O", "quadrupole_coupling_size_MHz": 2.97, "highest_NQR_line_MHz": 0.886}, "O23": {"Vzz_1e21_V_per_m2": 3.76, "asymmetry": 0.39, "isotope": "17O", "quadrupole_coupling_size_MHz": 2.33, "highest_NQR_line_MHz": 0.678}, "O24": {"Vzz_1e21_V_per_m2": -13.9, "asymmetry": 0.83, "isotope": "17O", "quadrupole_coupling_size_MHz": 8.58, "highest_NQR_line_MHz": 2.33}}}, "ground_state": {"method": "r²SCAN", "program": "dft", "energy_above_hull_meV_per_atom": 1, "magnetic_order": "none"}, "notes_on_the_results": {"notes": ["Where the asymmetry is near 1, Vzz's sign and axis say little."]}, "run_times": {"this_property": ["r²SCAN single point with electric field gradients (76 atoms, 36 k-points): 75 s on 16 vCPUs (Intel Xeon)."]}}